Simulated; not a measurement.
{"formula": "Pb2HgS3", "space_group": "C2/m", "property": "relaxed structure and formation energy", "method": {"name": "r²SCAN+rVV10", "program": "dft"}, "notes": ["A learned potential took the relaxation's first steps, and DFT finished it. No distortion of lower symmetry was looked for, except any that an order of spins or orbitals brings, so the crystal may be unstable against one.", "The values with spin–orbit coupling rest on a further run, with no atom moved. All the others leave it out. In our tests on four compounds of Pb, formation energies lay 0.12 eV per atom below measured enthalpies on average without the coupling, and 0.03 below with it.", "The hull is built from a list of measured and predicted phases of these elements, in the same method. Most of those were relaxed by a learned potential and then loosely by DFT, which in a few left the potential's cell as it was.", "Without spin–orbit coupling, which lowers free atoms of Tl, Pb, Bi and Po, the cohesive energy is too high.", "A label such as S1 counts that element's sites, in the structure's order.", "Our list of phases has no other structure of this formula, so none was compared.", "Without spin–orbit coupling, the gap in r²SCAN+rVV10 of a compound of Pb, Bi or Po can be far wider than the real one, as it is in PbTe and Bi₂Te₃."], "caution": "Some of these results are doubtful; see the notes after them.", "values": {"formation_energy_eV_per_atom": -0.478, "energy_above_hull_meV_per_atom": 50, "cohesive_energy_eV_per_atom": 3.17, "band_gap_eV": 0.53, "gap_is_direct": false, "least_direct_gap_eV": 1.23, "density_g_per_cm3": 7.84, "volume_Å3_per_atom": 25.09, "magnetic_order": "none", "formation_energy_with_spin_orbit_eV_per_atom": -0.4, "band_gap_with_spin_orbit_eV": 0.43, "least_direct_gap_with_spin_orbit_eV": 1.13, "dimensions_of_bonding": 3, "is_polar": false, "nearest_neighbours_Å": {"Hg–S": 2.46, "Pb–S": 2.76}, "neighbours": {"Pb": "6 S at 2.76 to 3.10 Å [PbS₆ octahedron, uneven bonds, angles 84 to 96°]", "Hg": "6 S (2 at 2.46, 2 at 2.99 and 2 at 3.17 Å, the nearest two 180° apart)", "S1": "4 Pb (2 at 2.76 and 2 at 3.02 Å) and 2 Hg at 2.99 Å", "S2": "2 Hg at 2.46 and 3.17 Å and 4 Pb (1 at 2.93, 2 at 3.01 and 1 at 3.10 Å)"}, "lowest_mixture_of_other_formulas": [{"formula": "PbS", "space_group": "Fm-3m", "share_of_atoms": 0.667, "formation_energy_eV_per_atom": -0.671, "structure_is_from": "the Materials Project"}, {"formula": "HgS", "space_group": "P3_221", "share_of_atoms": 0.333, "formation_energy_eV_per_atom": -0.242, "structure_is_from": "the Materials Project"}], "energy_above_that_mixture_meV_per_atom": 50}, "structure": {"cell": {"a": 12.485, "b": 5.981, "c": 4.162, "beta": 104.34}, "sites": [["Pb", "4i", 0.3348, 0, 0.3344], ["Hg", "2a", 0, 0, 0], ["S", "2b", 0, 0.5, 0], ["S", "4i", 0.1546, 0, 0.7298]], "relaxed_in": "r²SCAN+rVV10", "before_relaxation": {"source": "a calculated one from the Alexandria database", "space_group": "C2/c", "cell": {"a": 13.39, "b": 6.158, "c": 8.468, "beta": 114.15}, "sites": [["Pb", "8f", 0.1651, 0.0192, 0.08], ["Hg", "4e", 0, 0.481, 0.25], ["S", "4e", 0, 0.0227, 0.25], ["S", "8f", 0.156, 0.4814, 0.0378]]}}, "notes_on_the_results": {"notes": ["With a gap as narrow as this crystal's, r²SCAN+rVV10 can put the wrong valley lowest, as it does in Ge.", "The crystal's relaxation began in space group C2/c with 12 atoms in the primitive cell, and ended within 0.03 Å of the higher symmetry of space group C2/m.", "Through its 6 S, Pb shares edges with 7 Pb and 5 Hg, and corners with 4 Pb (Pb–S–Pb 168 to 180°) and 2 Hg. Through its 6 S, Hg shares edges with 10 Pb and 2 Hg, and corners with 4 Pb and 2 Hg (Hg–S–Hg 180°).", "The formation energy is relative to fcc Pb, solid Hg and orthorhombic S₈.", "No moments survive from a start with parallel spins.", "The band gap is indirect, from a point near k = (0.15, 0.58, −0.08) to the zone-boundary point k = (1, 0, −0.5). The least direct gap lies at a point near k = (1.07, 0.01, −0.39). Here k is in the reciprocal axes of the conventional cell."], "on_the_method": {"known_error": "On compounds with a large volume per atom in our tests, it missed measured formation enthalpies by 0.06 eV per atom and volumes by 1.7% on average. Its competing phases and elements may have used any of our builds. Put on one zero, their energies agreed within 0.13 meV per atom in nine of ten, but about one magnetic run in fifty ended in another state."}}, "run_times": {"relaxation_and_ground_state": ["The learned potential PET-MAD, first guess at the structure, which DFT may not use (12 atoms): 18 s on 4 vCPUs (AMD EPYC).", "r²SCAN+rVV10 single point, 4 runs: from 6 s (6 atoms, 75 k-points) to 26 s (12 atoms, 36 k-points, spin-polarised) on 4 vCPUs (Intel Xeon), summing to 62 s.", "r²SCAN+rVV10 single point (12 atoms, 192 k-points): 10 s on 16 vCPUs (Intel Xeon).", "r²SCAN+rVV10 relaxation, 5 runs: from 6 s (6 atoms, 243 k-points, 5 steps) to 27 s (12 atoms, 60 k-points, 9 steps) on 16 vCPUs, summing to 58 s.", "r²SCAN+rVV10 single point with band energies (6 atoms, 144 k-points, bands at 249 k-points): 8 s on 16 vCPUs (Intel Xeon).", "r²SCAN+rVV10 single point with band energies, 2 runs (6 atoms, 144 k-points): 15 s (bands at 34 k-points) and 17 s (bands at 91 k-points) on 4 vCPUs (Intel Xeon).", "r²SCAN+rVV10+SOC single point with band energies (6 atoms, 75 k-points, bands at 12 k-points): 8 s on 16 vCPUs (Intel Xeon).", "Together these used 30 vCPU-minutes."]}}